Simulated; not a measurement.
{"formula": "Zr4CuZn", "space_group": "P4/mcc", "property": "Bader charges", "method": {"name": "r²SCAN, with Bader's analysis of an all-electron density by linearised augmented plane waves (LAPW), on the structure that was relaxed by PAW", "program": "The DFT code, after a first analysis in the DFT code", "known_error": "LAPW is used since a first analysis by PAW showed a very flat density between the atoms. There a small change of the density can create, remove or multiply the electrons outside the atoms, and the DFT code warns that even a small error or strain can change an atom's charge by over 1 e. We give no figure for LAPW's own error, and these values are for one functional, one volume and one k-mesh, and for its default basis. A larger basis can still change or remove a faint maximum."}, "notes": ["A Bader charge is not an oxidation state: in a salt it's usually smaller, and in an alloy it also counts how the atoms share the space.", "Our own script averages the atoms' charges, and gives any maximum of the density on a bond between two like atoms of a non-metal or metalloid to those atoms.", "Electrons between the atoms, as in an electride, count as an atom's unless the density has a maximum there."], "values": {"mean_charges_e": {"Zr": 0.65, "Cu": -1.31, "Zn": -1.21}, "mean_basin_volumes_Å3": {"Zr": 19.5, "Cu": 18.8, "Zn": 19.6}, "electrons_outside_the_atoms_per_formula_unit": 0.08}, "structure": {"cell": {"a": 6.896, "c": 4.919}, "sites": [["Zr", "8m", 0.1518, 0.3419, 0], ["Cu", "2a", 0, 0, 0.25], ["Zn", "2c", 0.5, 0.5, 0.25]], "relaxed_in": "r²SCAN", "starting_structure": "a calculated one from the Alexandria database"}, "ground_state": {"method": "r²SCAN", "program": "dft", "energy_above_hull_meV_per_atom": 21, "magnetic_order": "none"}, "notes_on_the_results": {"notes": ["The density has maxima away from the nuclei, whose 0.08 electrons per formula unit belong to no atom.", "Those maxima are faint: on the way to a nearby nucleus the density falls by at most 0.12%. The charges of a formula unit's atoms add up to the electrons outside the atoms, and so depend on them too.", "No other run in this record confirms LAPW's figures.", "The remaining notes are on the crystal's structure and ground state.", "Another structure of this formula, one from OQMD in space group P4/mmm, lies 10 meV per atom below the crystal."]}, "run_times": {"this_property": ["r²SCAN single point with Bader charges (12 atoms, 350 k-points): 44 s on 4 vCPUs (AMD EPYC).", "r²SCAN all-electron LAPW single point with Bader charges (12 atoms, 350 k-points): 4.6 min on 4 vCPUs (Intel Xeon).", "Together these used 21 vCPU-minutes."]}}